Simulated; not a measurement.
{"formula": "YAg3Te3", "space_group": "R-3", "property": "effective masses", "method": {"name": "r²SCAN+rVV10 without spin–orbit coupling or phonons, as the bare bands' conductivity masses, averaged over each edge's carriers at 300 K", "program": "The DFT code and BoltzTraP2 26.3.1", "known_error": "In our tests against HSE06 with spin–orbit coupling, r²SCAN's mean masses were 8% off for the electrons of 12 semiconductors and 13% off for the holes of nine, which were mostly too light."}, "notes": ["A carrier's mass is the harmonic mean over directions.", "The distance to the next band is the least at one k-point, among the states within 0.1 eV of the edge.", "Spin–orbit coupling on its heavy atoms can change the masses markedly.", "Spin–orbit coupling splits a degenerate valence top, and can make the holes' density-of-states mass lighter.", "The remaining notes are on the crystal's structure and ground state.", "r²SCAN+rVV10 puts Cu's and Ag's filled d levels too high, so such a compound's gap is typically 0.6 to 1.1 eV too narrow, and can close.", "With spin–orbit coupling a gap in r²SCAN+rVV10 is usually too narrow, so it needn't be nearer the real one than the gap without."], "values": {"electron_mass_mₑ": 0.36, "electron_masses_by_direction_mₑ": {"in the ab plane": 0.7, "along c": 0.19}, "electron_density_of_states_mass_mₑ": 0.4, "effective_density_of_conduction_states_at_300_K_per_cm3": 6.3e+18, "conduction_bottom_at": "Γ", "distance_to_the_next_conduction_band_eV": 0.42, "hole_mass_mₑ": 0.43, "hole_masses_by_direction_mₑ": {"in the ab plane": 0.36, "along c": 0.68}, "hole_density_of_states_mass_mₑ": 0.89, "effective_density_of_valence_states_at_300_K_per_cm3": 2.1e+19, "valence_top_at": "Γ", "distance_to_the_next_valence_band_eV": 0.0}, "structure": {"cell": {"a": 7.726, "c": 21.998}, "sites": [["Ag", "18f", 0.0058, 0.3626, 0.3693], ["Y", "6c", 0, 0, 0.1677], ["Te", "18f", 0.0007, 0.3187, 0.5734]], "relaxed_in": "r²SCAN+rVV10", "starting_structure": "a calculated one from the Open Quantum Materials Database"}, "ground_state": {"method": "r²SCAN+rVV10", "program": "dft", "energy_above_hull_meV_per_atom": 11, "magnetic_order": "none"}, "notes_on_the_results": {"notes": ["Two bands meet at the valence top."]}, "run_times": {"this_property": ["r²SCAN+rVV10 single point with band energies, 6 runs (14 atoms, 3×3×3 k-mesh): from 11 s (bands at 30 k-points) to 35 s (bands at 320 k-points) on 16 vCPUs (AMD EPYC), summing to 2.8 min.", "BoltzTraP2, band interpolation and Boltzmann transport (14 atoms, 6 bands, 732 irreducible k-points): 43 s on 4 vCPUs (AMD EPYC).", "Together these used 47 vCPU-minutes."]}}